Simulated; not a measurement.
{"formula": "BiAl2S4", "space_group": "P4/nnc", "property": "point defect", "of": {"defect": "Cl on S's site"}, "method": {"name": "r²SCAN supercell at one k-point, searched from several starting structures in PBEsol, corrected for its size, and set against HSE06's band edges", "program": "VASP 6.6.1, with our DFT code for the band edges and the permittivity, and pydefect 0.10.1 for the correction", "known_error": "Twenty donors' levels were 0.15 eV from measured ones on average, but the seven deeper than 0.1 eV were 0.4 off and the worst 1.4; formation energies were 0.5 eV off for Schottky and Frenkel pairs, nearly all in halides, and a like calculation of neutral oxygen vacancies was 0.8 eV off."}, "notes": ["Charges from +1 to −1 were calculated, in a supercell of 56 atoms whose images lie 10.8 Å apart. There, at one mean-value k-point, away from Γ, VASP relaxed ten defect structures with PBEsol, and then, with r²SCAN, the best at each charge that the defect held. A relaxation stops, often at its first step in the second functional, once it is predicted to gain under 4 meV more in the first or 8 meV in the second, and that gain is counted. One that runs out of steps may have up to 50 meV left. The size correction (after Kumagai and Oba) uses a static permittivity of 7.6 to 15.8 by axis.", "Only the nearest neighbours are listed, so longer bonds may be left out. In such a compound of Bi, HSE06's gap may be too wide as well as too narrow, and the levels' depths err with it. The edges' error also passes into the formation energies of charged states, and of those with a shallow or localised carrier.", "The remaining notes are on the crystal's structure and ground state.", "Without spin–orbit coupling, the gap in r²SCAN of a compound of Pb, Bi or Po can be far wider than the real one, as it is in PbTe and Bi₂Te₃.", "With spin–orbit coupling a gap in r²SCAN is usually too narrow, so it needn't be nearer the real one than the gap without."], "values": {"host_band_gap_eV": 3.38, "stable_charges": [1, -1], "further_charges_may_be_stable": true, "transition_levels": [{"charges": "+1/-1", "above_valence_band_eV": 2.51, "below_conduction_band_eV": 0.86}], "formation_energy_with_fermi_level_at_valence_band_top_eV": {"+1": -0.97, "0": 1.61, "-1": 4.06}, "formation_energy_with_fermi_level_in_mid_gap_eV": 0.72, "growth_for_these_energies": {"favours_the_defect": "most", "chemical_potentials_from_elements_at_0_K_eV": {"Cl": -1.79, "S": -0.94}, "in_equilibrium_with": ["elemental Bi", "solid AlSCl from OQMD"]}, "capture_of_a_carrier": {"charge_before": -1, "captures": "hole", "zero_phonon_line_eV": 2.45, "relaxation_energy_eV": 1.23, "mean_phonon_energy_meV": 20, "huang_rhys_factor": 61.5, "classical_barrier_to_nonradiative_capture_eV": 0.3, "emission_peak_if_radiative_eV": 1.22, "emission_width_at_300_K_eV": 0.61}}, "structure": {"origin_choice": 2, "cell": {"a": 7.621, "c": 11.944}, "sites": [["Bi", "4e", 0.25, 0.25, 0.1188], ["Al", "4c", 0.25, 0.75, 0.75], ["Al", "4d", 0.25, 0.75, 0], ["S", "16k", 0.0895, 0.5944, 0.6251]], "relaxed_in": "r²SCAN", "starting_structure": "a calculated one from the Materials Project"}, "ground_state": {"method": "r²SCAN", "program": "our DFT code", "energy_above_hull_meV_per_atom": 0, "magnetic_order": "none"}, "notes_on_the_results": {"notes": ["Aligned by the mean electrostatic potential, HSE06's valence-band top lies 0.30 eV below r²SCAN's, and its conduction-band bottom 0.11 eV above r²SCAN's, whose gap is 2.97 eV with the supercell's settings. These values leave out spin–orbit coupling, which narrows the ground state's gap by 0.96 eV. Unless it is said below, a deep level stays put while those edges move, so its depth changes by that edge's shift.", "The level (+1/−1) takes more than one electron at once, but there the charge 0 lies 0.06 eV higher, so near that a negative U isn't shown.", "At a charge of +1, it has 2 Al at 2.33 Å, where S had 2 Al at 2.27 Å. At a charge of −1, it has 2 Al at 2.21 to 2.66 Å, where S had 2 Al at 2.27 Å, and lies 1.2 Å off the site.", "At a charge of −1 the defect can capture a hole from the valence-band top, which frees 2.45 eV. The atoms then move, by 12.7 amu^½ Å in mass-weighted distance, and give 1.23 eV to phonons, so the emission peaks at 1.22 eV. Of that relaxation, 0.16 eV is the correction for the cell's size, mostly for the ions' polarisation beyond it. The motion and its forces are only those within the cell. By the forces that set off that motion, the phonons' mean energy is 20 meV, and so the Huang–Rhys factor is 61. That makes the band 0.37 eV wide at half its height in the cold, and 0.61 eV at 300 K. The two states' parabolas cross 0.30 eV up, which is the classical barrier to capture without light. Any error in HSE06's gap passes into these energies. This capture is at the level (0/−1), 2.45 eV above the valence-band top and 0.93 eV below the conduction-band bottom. That isn't among the levels above, since the state at a charge of 0 misses being stable by 0.06 eV where it comes nearest. In that state, with one unpaired electron and 74% of the atoms' spin on one Bi, it has 2 Al at 2.30 Å, where S had 2 Al at 2.27 Å, and lies 0.5 Å off the site. Stiff modes rule the phonons' mean energy, so the Huang–Rhys factor is a lower bound. The hole is taken from its band's edge, though by this method it first traps itself in this crystal, by 0.30 eV, which would lower the zero-phonon line by as much. In our tests in GaN, this method's emission peaks were 0.15 to 0.9 eV too low.", "Cl₂ is taken as no richer than at 1000 K and 1 bar, and all else is at 0 K. With the Fermi level less than 0.97 eV above the valence-band top its energy is below zero, so it would form until it had pushed the Fermi level back."]}, "run_times": {"this_property": ["Our DFT code, r²SCAN single point (28 atoms, 18 k-points): 14 s on 4 vCPUs (AMD EPYC).", "Our DFT code, HSE06 single point with band energies (28 atoms, 18 k-points, bands at 4 k-points): 2.2 min on 32 vCPUs (AMD EPYC).", "Our DFT code, r²SCAN single point with band energies (28 atoms, 32 k-points, bands at 4 k-points): 23 s on 4 vCPUs (AMD EPYC).", "Our DFT code, r²SCAN DFPT Γ-point phonons, permittivity and Born charges with their ground state (28 atoms, 18 k-points, further k-points of its own for the field's response): 62 s on 16 vCPUs (AMD EPYC).", "pydefect, finite-size charge corrections, 10 runs: 2 to 3 s each on 4 vCPUs, summing to 23 s.", "Its runs, timed or not, include those on the perfect crystal, and any on an element, but not those behind its hull of competing phases."]}}